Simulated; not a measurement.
{"series": "Knocking Ge, kicked with any ligands of its own, off bare Ge(100), with buckled dimers (p(2×2)), along the normal, after a modification (2 in the cell, or 1.6 per nm²)", "what_changes": "the modifier, and with it the site", "about": "These values are gathered from the members' own records, and the series may have further members that aren't given here. A pair of members is compared in the methods that have both. The methods disagree on it if two put it in opposite orders, each by more than any stated margin, and it's otherwise too close to tell if one is within that margin. Signs are counted likewise. A percentage is null where the mean size is within the margin. Agreement between methods doesn't show that they're right.", "quantities": [{"quantity": "the least kick that takes it off, in eV", "methods_and_checks": ["Molecular dynamics in r²SCAN in VASP, on few k-points, with each threshold found to within 3%. Where surfaces are compared, each has one site, chosen for its few bonds to the host, and beside a foreign atom if any is. It needn't be the easiest site. A group's atoms all get the same velocity, and the threshold for a recoil of just one of them could be quite different. A sample was searched again in other functionals. Three thresholds in r²SCAN were checked against electron-beam damage. A threshold's largest part is the energy to free an atom, which was checked by 24 elements' cohesive energies, without zero-point or spin–orbit terms. In r²SCAN those are a mean of 0.36 eV (6%) off, and the differences between elements 0.51 eV (25%), of which 94% have the right sign. The three thresholds meet the marks that were set beforehand, but those differences miss theirs, of 20%, so a comparison between elemental solids is rough."], "members": [{"member": "added Br: GeBr from atom 71, with 3 bonds to Ge", "r²SCAN": 6.6}, {"member": "added F: GeF from atom 71, with 3 bonds to Ge", "r²SCAN": 5.56}, {"member": "added HF: GeF from atom 69, with 3 bonds to Ge", "note": "After a weaker kick it comes back while moving fast sideways, and might then bounce off.", "r²SCAN": 6.41}, {"member": "added O: Ge from atom 70, with 5 bonds to Ge and O", "note": "GeO leaves.", "r²SCAN": 5.84}]}, {"quantity": "the frozen removal energy, in eV", "methods_and_checks": ["In VASP, on few k-points. The energy to take the kicked atoms far away with every atom frozen, theirs and the slab's, as single points on the r²SCAN structure. The slab and the free atoms are each neutral, and each the lowest that a few starting spins led to. The other methods start from r²SCAN's electronic states, and only rVV10 has long-range dispersion. Nothing relaxes, so it's more than a desorption energy. It can't be measured."], "members": [{"member": "added Br: GeBr from atom 71, with 3 bonds to Ge", "r²SCAN": 4.62, "r²SCAN+rVV10": 4.86, "PBEsol": 4.49, "RPBE": 3.55, "HSE06": 4.77}, {"member": "added F: GeF from atom 71, with 3 bonds to Ge", "r²SCAN": 4.57, "r²SCAN+rVV10": 4.74, "PBEsol": 4.42, "RPBE": 3.52, "HSE06": 4.7}, {"member": "added HF: GeF from atom 69, with 3 bonds to Ge", "r²SCAN": 4.95, "r²SCAN+rVV10": 5.09, "PBEsol": 4.85, "RPBE": 3.94, "HSE06": 5.07}, {"member": "added O: Ge from atom 70, with 5 bonds to Ge and O", "r²SCAN": 7.84, "r²SCAN+rVV10": 8.02, "PBEsol": 7.86, "RPBE": 6.43, "HSE06": 7.98}], "agreement": {"margin": 0.1, "all methods": {"on_each_member's_sign": {"agree": 4, "disagree": 0}, "on_each_pair's_order": {"agree": 5, "disagree": 0, "too_close_to_tell": 1}}, "r²SCAN+rVV10 against r²SCAN": {"on_each_member's_sign": {"agree": 4, "disagree": 0}, "on_each_pair's_order": {"agree": 5, "disagree": 0, "too_close_to_tell": 1}, "mean_difference": 0.182, "mean_absolute_difference_as_percent_of_the_mean_size": 3.3, "mean_absolute_difference_in_changes_between_members_as_percent_of_their_mean_size": 3.1}, "PBEsol against r²SCAN": {"on_each_member's_sign": {"agree": 4, "disagree": 0}, "on_each_pair's_order": {"agree": 5, "disagree": 0, "too_close_to_tell": 1}, "mean_difference": -0.09, "mean_absolute_difference_as_percent_of_the_mean_size": 1.8, "mean_absolute_difference_in_changes_between_members_as_percent_of_their_mean_size": 5.3}, "RPBE against r²SCAN": {"on_each_member's_sign": {"agree": 4, "disagree": 0}, "on_each_pair's_order": {"agree": 5, "disagree": 0, "too_close_to_tell": 1}, "mean_difference": -1.14, "mean_absolute_difference_as_percent_of_the_mean_size": 20.7, "mean_absolute_difference_in_changes_between_members_as_percent_of_their_mean_size": 12.0}, "HSE06 against r²SCAN": {"on_each_member's_sign": {"agree": 4, "disagree": 0}, "on_each_pair's_order": {"agree": 5, "disagree": 0, "too_close_to_tell": 1}, "mean_difference": 0.135, "mean_absolute_difference_as_percent_of_the_mean_size": 2.5, "mean_absolute_difference_in_changes_between_members_as_percent_of_their_mean_size": 1.0}}}]}